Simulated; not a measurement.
{"subject": "Diffusion of one Na adatom on Cu(111)", "series": ["Adatoms on Cu(111), in which the adatom changes", "Na adatoms on metals' close-packed faces, in which the substrate's metal changes"], "substrate": "The cell has Cu₆₄ and one adatom, in 10.07 × 10.07 Å at 60°, and is 21.7 Å high. It was cut from the fcc crystal (a = 3.561 Å in r²SCAN+rVV10), with close-packed rows along x, and its lowest 32 atoms are held. The clean slab was relaxed in each semilocal method, also from one random shake, which found nothing lower by over 0.02 eV. No other reconstruction was tried, whatever the real face does.", "method": {"r²SCAN+rVV10": "Plane-wave PAW in the DFT code, with a cutoff of 450 eV (the middle of a smooth one), 3 × 3 k-points centred on Γ, Gaussian smearing of 0.15 eV extrapolated to zero, and a dipole correction. Sites and saddles were run without spin, unless a test of each found a lower magnetic state. Each site and saddle is converged to 0.03 eV/Å on DFT's own forces, and each saddle's DFT curvature along its path is negative or nearly zero, unless a doubt says otherwise. Forces had an SCF tolerance of 1e-6 eV an atom, which is looser than the default. Each energy had the default, and the program's search for lower electronic states.", "PBEsol": "Converged in the same way at its own lattice constant (+0.1%), with a cutoff of 420 eV. Its points began at r²SCAN+rVV10's, and it had no search of its own for other sites or paths.", "RPBE": "Converged in the same way at its own lattice constant (+3.2%), with a cutoff of 420 eV. Its points began at r²SCAN+rVV10's, and it had no search of its own for other sites or paths.", "search": "The learned potential PET-MAD-S v1.6.0, corrected to this case's 16 r²SCAN+rVV10 points, proposed the structures. From 6 unlike places it found 3 sites and traced 2 paths between sites, and 6 exchanges with one surface atom, of which DFT followed the lowest if it came within about 0.6 eV of the hops. Every energy here is DFT's, but which sites a saddle joins, and the stability of each point in other directions, rest on that corrected potential. An exchange that DFT didn't follow can still end far below the adatom's lowest site.", "left_out": "The energies have no zero-point or thermal part, and no spin–orbit coupling. The cell is neutral, and the surface has no defects but those named."}, "known_errors": ["Against 87 measured barriers on flat faces, mostly of metals, r²SCAN+rVV10's median error is 26% (0.08 eV), more often too high than too low, which misses our mark of 20%. Between cases that share an adatom or a substrate and differ by over 0.1 eV, it has the right order in 169 of 186 pairs, with a mean error of 47% of the mean difference. The measurements have errors too, and those of different laboratories sometimes differ severalfold. On the 67 that all three have, the median errors are 25% in r²SCAN+rVV10, 26% in PBEsol and 19% in RPBE.", "Against 26 measured adsorption energies of metal atoms, nearly all on metals, r²SCAN+rVV10's median error is 26% (0.53 eV; always guessing the measured median gives 15%), and it binds too strongly in 21. That misses our mark of 10%.", "A harder search from other starts, begun on another potential, was made for 24 random cases of this sort. It changed none of 31 barriers by over 0.03 eV, and 2 more had a value in only one of the searches. Rearranged structures are only met by chance, and it met one over 0.1 eV below the usual search's lowest in 1 of those cases. In one its lowest site was 1.6 eV (20%) higher.", "In 15 random cases on flat metals, two more layers with a finer k-mesh and more vacuum changed barriers by a mean of 0.01 eV (2% of their mean size) and at most 0.03 eV, and adsorption energies by a mean of 0.04 eV (1% or less of their mean size) and at most 0.14 eV. In 1 case the larger cell gave no barrier. In one more the two cells' lowest sites were unlike structures, 2.8 eV apart.", "In 11 random cases on flat metals, a wider cell changed barriers by a mean of 0.01 eV (3% of their mean size) and at most 0.07 eV, and adsorption energies by a mean of 0.04 eV (1% of their mean size) and at most 0.11 eV. In one more the two cells' lowest sites were unlike structures, 1.1 eV apart."], "meanings": "An adsorption energy is from the clean slab and the free atom, and is negative where the atom binds. A barrier for hopping is the highest saddle on the lowest route that was found from the adatom's lowest site to a copy of it, less that site's energy. A structure counts as rearranged, and not as a site, if an atom of the slab has left its place, or if the adatom lies over 2 Å below where it would touch the slab from above (by covalent radii).", "doubts": ["Some of these results are doubtful; see the notes after them."], "energies_eV": {"barrier for hopping, in the easiest direction": {"r²SCAN+rVV10": 0.006, "PBEsol": 0.006, "RPBE": 0.006}, "adsorption energy": {"r²SCAN+rVV10": -2.282, "PBEsol": -2.207, "RPBE": -1.809}}, "agreement_between_methods": ["The barrier for hopping spans 0.000 eV among these 3 methods.", "The adsorption energy spans 0.473 eV among these 3 methods, or 23% of their mean size.", "They agree on the sign of each energy that more than one of them gives."], "rates_per_second": {"about": "At 25, 100, 250 and 400 °C, for crossing one copy of that saddle from the site that its barrier counts from, by transition-state theory with no tunnelling or recrossing. Every method takes r²SCAN+rVV10's prefactors, which treat the adatom alone, on a held slab, as a quantum harmonic oscillator. The prefactors haven't been checked against measurements, and an error of 0.1 eV in a barrier changes a rate 49-fold at 25 °C and 5.6-fold at 400 °C.", "hopping, in the easiest direction": {"prefactor": "8.8e11, 8.8e11, 8.8e11, 8.8e11 (from vibrations of 1.1, 1.3 and 5.4 THz at the site, and 1.6 and 5.4 THz across the saddle)", "note": "The barrier is under 3 kT from 25 °C in r²SCAN+rVV10, PBEsol and RPBE. The motion is then no longer by separate hops, and the rate is only a scale.", "r²SCAN+rVV10": "7.0e11, 7.3e11, 7.7e11, 8.0e11", "PBEsol": "7.0e11, 7.3e11, 7.7e11, 8.0e11", "RPBE": "7.0e11, 7.3e11, 7.7e11, 8.0e11", "fastest_over_slowest": "1, 1, 1, 1"}}, "routes_in_r²SCAN+rVV10": {"barrier for hopping, in the easiest direction": "Routes of this height span the whole plane. On the corrected potential one of them has 4 moves, of 0.8, 0.5, 0.5 and 1.0 Å, and advances by (2.5, 0.0) Å."}, "sites_and_saddles_in_r²SCAN+rVV10": {"lowest site": {"place": "an fcc hollow (above no atom of the second layer)", "nearest_neighbours_A": "2 Cu at 2.85, 1 Cu at 2.91", "height_over_the_clean_slab's_outermost_atom_A": 2.44, "most_displaced_atom_of_the_slab": "Cu, by 0.03 Å", "adatom's_Bader_charge_e": 0.83, "adatom's_Hirshfeld_moment_muB": 0.0, "change_in_the_work_function_eV": -1.64, "atoms_around_the_adatom_A": "Na 0.00 0.00 0.00; Cu 1.18 -0.77 -2.48; Cu -0.08 1.41 -2.48; Cu -1.34 -0.77 -2.46; Cu 2.43 1.40 -2.43; Cu -0.08 -2.94 -2.43; Cu -2.59 1.40 -2.43"}, "saddle of the hop": {"energy_over_the_lowest_site_eV": 0.006, "place": "a bridge", "nearest_neighbours_A": "1 Cu at 2.77, 1 Cu at 2.82, 1 Cu at 3.18", "height_over_the_clean_slab's_outermost_atom_A": 2.45, "most_displaced_atom_of_the_slab": "Cu, by 0.05 Å", "adatom's_Bader_charge_e": 0.83, "adatom's_Hirshfeld_moment_muB": 0.0, "change_in_the_work_function_eV": -1.64, "adatom's_rough_share_of_the_motion_along_the_path": 0.98, "atoms_around_the_adatom_A": "Na 0.00 0.00 0.00; Cu -0.50 -1.10 -2.50; Cu 0.77 1.09 -2.48; Cu -1.74 1.08 -2.44; Cu 2.01 -1.09 -2.43; Cu -3.01 -1.09 -2.43; Cu -0.49 3.26 -2.43; Cu 0.77 -3.27 -2.43"}, "other site 1": {"energy_over_the_lowest_site_eV": 0.001, "place": "an hcp hollow (above an atom of the second layer)", "nearest_neighbours_A": "1 Cu at 2.86, 1 Cu at 2.87, 1 Cu at 2.88", "height_over_the_clean_slab's_outermost_atom_A": 2.45, "most_displaced_atom_of_the_slab": "Cu, by 0.03 Å", "adatom's_Bader_charge_e": 0.83, "adatom's_Hirshfeld_moment_muB": 0.0, "change_in_the_work_function_eV": -1.64, "atoms_around_the_adatom_A": "Na 0.00 0.00 0.00; Cu 1.26 0.71 -2.47; Cu -1.26 0.71 -2.47; Cu 0.00 -1.47 -2.47; Cu 0.00 2.88 -2.43; Cu 2.51 -1.46 -2.43; Cu -2.51 -1.46 -2.43"}}, "clean_surface": {"work_function_eV": {"r²SCAN+rVV10": 4.93, "PBEsol": 4.93, "RPBE": 4.6}, "top_layer's_d_band_centre_from_the_Fermi_level_eV": {"r²SCAN+rVV10": {"Cu": -2.63}}}, "free_atom": {"moment_muB": {"r²SCAN+rVV10": 1.0, "PBEsol": 1.0, "RPBE": 1.0}}, "notes_on_the_results": {"doubts": ["A barrier this small isn't resolved, and says only that the surface is flat to within about 0.01 eV."]}, "run_times": ["r²SCAN+rVV10 relaxation of a bulk metal in the DFT code (1 atoms): 8 s on 8 vCPUs (AMD EPYC).", "r²SCAN+rVV10 relaxation of a clean slab (64 atoms): 268 s on 16 vCPUs (AMD EPYC).", "search for sites and paths on the learned potential PET-MAD-S v1.6.0 (65 atoms): 268 s on 8 vCPUs (AMD EPYC).", "r²SCAN+rVV10 single points that steer the search in the DFT code, 2 runs (65 atoms): 13 to 16 s each on one H100.", "search for sites and paths on the learned potential PET-MAD-S v1.6.0, corrected to the DFT points so far, 4 runs (65 atoms): 77 to 574 s each on 8 vCPUs (AMD EPYC, Intel Xeon).", "r²SCAN+rVV10 points that settle a minimum, and its search for lower states, in the DFT code, 3 runs (65 atoms): 33 to 34 s each on one H100.", "r²SCAN+rVV10 points that settle a saddle, and its search for lower states, in the DFT code, 2 runs (65 atoms): 42 to 61 s each on one H100.", "r²SCAN+rVV10 single point of a clean slab, with the search for lower states, in the DFT code (64 atoms): 239 s on 16 vCPUs (AMD EPYC).", "r²SCAN+rVV10 states of a free atom in the DFT code (1 atoms): 26 s on 8 vCPUs (AMD EPYC).", "r²SCAN+rVV10 single points for the adatom's vibrations in the DFT code, 2 runs (65 atoms): 18 to 19 s each on one H100.", "PBEsol relaxation of a bulk metal in the DFT code (1 atoms): 7 s on 8 vCPUs (AMD EPYC).", "PBEsol relaxation of a clean slab, 2 runs (64 atoms): 11 to 136 s each on 16 vCPUs (AMD EPYC).", "PBEsol single point of a clean slab, with the search for lower states, in the DFT code (64 atoms): 141 s on 16 vCPUs (AMD EPYC).", "PBEsol states of a free atom in the DFT code (1 atoms): 9 s on 8 vCPUs (AMD EPYC).", "PBEsol points that settle a minimum, and its search for lower states, in the DFT code, 3 runs (65 atoms): 27 to 39 s each on one H100.", "PBEsol points that settle a saddle, and its search for lower states, in the DFT code (65 atoms): 30 s on one H100.", "RPBE relaxation of a bulk metal in the DFT code (1 atoms): 6 s on 8 vCPUs (AMD EPYC).", "RPBE relaxation of a clean slab, 2 runs (64 atoms): 14 to 157 s each on 16 vCPUs (AMD EPYC).", "RPBE single point of a clean slab, with the search for lower states, in the DFT code (64 atoms): 157 s on 16 vCPUs (AMD EPYC).", "RPBE states of a free atom in the DFT code (1 atoms): 10 s on 8 vCPUs (AMD EPYC).", "RPBE points that settle a minimum, and its search for lower states, in the DFT code, 3 runs (65 atoms): 25 to 27 s each on one H100.", "RPBE points that settle a saddle, and its search for lower states, in the DFT code (65 atoms): 31 s on one H100."]}